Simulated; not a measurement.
{"formula": "Mn3Pd12Ga", "space_group": "P4/mmm", "property": "plasma frequency and Fermi velocity", "method": {"name": "r²SCAN", "program": "The DFT code and BoltzTraP2 26.3.1", "known_error": "In our tests on 28 metals, its plasma frequencies missed the measured ones by 13% in the median and were mostly too high, most of all in the magnets Fe and FeSn, at 1.7 and 2.6 times the measured."}, "notes": ["BoltzTraP2 interpolated the bands from 3876 irreducible k-points. The sums over the Fermi surface are at 300 K, without spin–orbit coupling. The plasma frequency is Drude's, unscreened. All electrons are taken to have one mean free path λ, which isn't calculated. Correlations that make electrons heavier are left out.", "These are the figures of the magnetic order that is given, and can change much with that order.", "The remaining notes are on the crystal's structure and ground state.", "r²SCAN can give a metal moments that are too large, or that the real one lacks, and can choose the wrong order."], "structure": {"cell": {"a": 3.904, "c": 15.531}, "sites": [["Mn", "1a", 0, 0, 0], ["Mn", "2g", 0, 0, 0.2517], ["Pd", "1c", 0.5, 0.5, 0], ["Pd", "1d", 0.5, 0.5, 0.5], ["Pd", "2h", 0.5, 0.5, 0.2506], ["Pd", "4i", 0, 0.5, 0.1254], ["Pd", "4i", 0, 0.5, 0.3768], ["Ga", "1b", 0, 0, 0.5]], "relaxed_in": "r²SCAN", "starting_structure": "a calculated one from the Alexandria database"}, "values": {"plasma_frequency_eV": 4.75, "rms_fermi_velocity_1e5_m_per_s": 3.8, "resistivity_times_mean_free_path_1e-16_ohm_m2": 9.99, "lowest_plasma_frequency_eV": 4.49, "highest_plasma_frequency_eV": 4.88, "resistivity_times_mean_free_path_along_best_axis_1e-16_ohm_m2": 9.43, "resistivity_times_mean_free_path_along_worst_axis_1e-16_ohm_m2": 11.3, "spin_polarisation_of_current_percent": 19}, "ground_state": {"method": "r²SCAN", "program": "dft", "energy_above_hull_meV_per_atom": 17, "magnetic_order": "ferromagnetic"}, "notes_on_the_results": {"notes": ["The plasma frequency is 4.88 eV in the ab plane and 4.49 along c, with a root mean square of 4.75.", "The resistivity times λ is 9.43 × 10⁻¹⁶ Ω m² in the ab plane and 11.3 along c, with a harmonic mean of 9.99.", "The mean plasma frequency is 3.67 eV for the majority spin and 3.02 eV for the minority spin, which add in squares. In these sums the two spins have 0.33 and 0.56 states per eV and atom, with root-mean-square velocities of 4.84 and 3.03 × 10⁵ m/s. With one relaxation time, the current's spin polarisation is 19%, in favour of the majority spin."]}, "run_times": {"this_property": ["r²SCAN single point with band energies, 37 runs (16 atoms, 1,152 k-points, spin-polarised): from 66 s (bands at 259 k-points) to 3.4 min (bands at 160 k-points) on 16 vCPUs, summing to 82 min.", "BoltzTraP2, band interpolation and Boltzmann transport, 5 runs (16 atoms, 25 bands): from 9 s (44 irreducible k-points) to 29 s (1,467 irreducible k-points) on 4 vCPUs (AMD EPYC), summing to 77 s.", "BoltzTraP2, band interpolation and Boltzmann transport (16 atoms, 25 bands, 3,876 irreducible k-points): 89 s on 32 vCPUs (AMD EPYC).", "Together these used 23 vCPU-hours."]}}